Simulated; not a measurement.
{"formula": "Sr4PdIr2O9", "space_group": "P1", "property": "electric field gradients and quadrupole couplings", "method": {"name": "r²SCAN", "program": "dft", "known_error": "These runs use's own PAW data, which differ from the ground state's."}, "notes": ["The gradients are for atoms at rest. Vzz is the tensor's principal value of largest size. A coupling is the size of eQVzz/h, for the isotope's tabulated quadrupole moment Q (Stone, IAEA, INDC(NDS)-0833, 2021). A site's number counts its element's sites in the structure's order.", "Spin–orbit coupling is left out, which can move the gradients at and beside Ir. In our tests it moved some heavy elements' by next to nothing, and Bi's in Bi₂Se₃ by over half."], "caution": "Some of these results are doubtful; see the notes after them.", "structure": {"cell": {"a": 8.038, "b": 9.713, "c": 9.787, "alpha": 60.62, "beta": 89.8, "gamma": 89.93}, "sites": [["Sr", "1a", 0, 0, 0], ["Sr", "1a", 0.0011, 0.7054, 0.6606], ["Sr", "1a", 0.0048, 0.3684, 0.3577], ["Sr", "1a", 0.2517, 0.0255, 0.3385], ["Sr", "1a", 0.254, 0.6938, 0.01], ["Sr", "1a", 0.255, 0.3758, 0.6565], ["Sr", "1a", 0.4979, 0.6691, 0.6742], ["Sr", "1a", 0.5085, 0.382, 0.3221], ["Sr", "1a", 0.5082, 0.0256, 0.0294], ["Sr", "1a", 0.7487, 0.0579, 0.3437], ["Sr", "1a", 0.7527, 0.339, 0.6929], ["Sr", "1a", 0.7559, 0.6895, 0.9882], ["Pd", "1a", 0.5178, 0.9609, 0.7348], ["Pd", "1a", 0.7523, 0.6973, 0.4078], ["Pd", "1a", 0.9884, 0.2929, 0.0753], ["Ir", "1a", 0.0999, 0.7009, 0.3276], ["Ir", "1a", 0.1688, 0.0405, 0.6618], ["Ir", "1a", 0.3381, 0.3642, 0.9958], ["Ir", "1a", 0.4058, 0.7027, 0.3266], ["Ir", "1a", 0.6436, 0.3625, 0.998], ["Ir", "1a", 0.8633, 0.0373, 0.6649], ["O", "1a", 0.0152, 0.8527, 0.8239], ["O", "1a", 0.0137, 0.0534, 0.4879], ["O", "1a", 0.0145, 0.1953, 0.6903], ["O", "1a", 0.182, 0.1956, 0.0184], ["O", "1a", 0.1811, 0.3816, 0.1427], ["O", "1a", 0.216, 0.523, 0.818], ["O", "1a", 0.2505, 0.7094, 0.4938], ["O", "1a", 0.2521, 0.8679, 0.1633], ["O", "1a", 0.2559, 0.5387, 0.3221], ["O", "1a", 0.2928, 0.2187, 0.5046], ["O", "1a", 0.3222, 0.0197, 0.83], ["O", "1a", 0.3273, 0.8945, 0.6429], ["O", "1a", 0.4902, 0.2008, 0.1833], ["O", "1a", 0.4929, 0.5398, 0.9806], ["O", "1a", 0.4932, 0.338, 0.8402], ["O", "1a", 0.5368, 0.7035, 0.1569], ["O", "1a", 0.5549, 0.538, 0.4922], ["O", "1a", 0.5602, 0.858, 0.3396], ["O", "1a", 0.7107, 0.8822, 0.6508], ["O", "1a", 0.713, 0.0129, 0.8412], ["O", "1a", 0.7337, 0.2195, 0.5043], ["O", "1a", 0.7738, 0.5233, 0.8198], ["O", "1a", 0.7931, 0.3779, 0.1537], ["O", "1a", 0.7947, 0.1857, 0.0225], ["O", "1a", 0.9434, 0.858, 0.3348], ["O", "1a", 0.95, 0.5412, 0.4973], ["O", "1a", 0.9724, 0.6909, 0.1613]], "relaxed_in": "r²SCAN", "starting_structure": "a guess, made by putting other elements into another crystal's structure, and relaxing or resizing it with learned potentials"}, "values": {"sites": {"Sr1": {"Vzz_1e21_V_per_m2": 5.39, "asymmetry": 0.64, "isotope": "87Sr", "quadrupole_coupling_size_MHz": 39.8, "highest_NQR_line_MHz": 6.41}, "Sr2": {"Vzz_1e21_V_per_m2": 2.35, "asymmetry": 0.81, "isotope": "87Sr", "quadrupole_coupling_size_MHz": 17.4, "highest_NQR_line_MHz": 2.73}, "Sr3": {"Vzz_1e21_V_per_m2": -4.53, "asymmetry": 0.62, "isotope": "87Sr", "quadrupole_coupling_size_MHz": 33.4, "highest_NQR_line_MHz": 5.39}, "Sr4": {"Vzz_1e21_V_per_m2": -5.41, "asymmetry": 0.47, "isotope": "87Sr", "quadrupole_coupling_size_MHz": 39.9, "highest_NQR_line_MHz": 6.53}, "Sr5": {"Vzz_1e21_V_per_m2": -3.62, "asymmetry": 0.27, "isotope": "87Sr", "quadrupole_coupling_size_MHz": 26.7, "highest_NQR_line_MHz": 4.43}, "Sr6": {"Vzz_1e21_V_per_m2": -8.91, "asymmetry": 0.01, "isotope": "87Sr", "quadrupole_coupling_size_MHz": 65.7, "highest_NQR_line_MHz": 10.9}, "Sr7": {"Vzz_1e21_V_per_m2": -4.18, "asymmetry": 0.53, "isotope": "87Sr", "quadrupole_coupling_size_MHz": 30.8, "highest_NQR_line_MHz": 5.01}, "Sr8": {"Vzz_1e21_V_per_m2": 3.6, "asymmetry": 0.52, "isotope": "87Sr", "quadrupole_coupling_size_MHz": 26.5, "highest_NQR_line_MHz": 4.32}, "Sr9": {"Vzz_1e21_V_per_m2": 4.05, "asymmetry": 0.34, "isotope": "87Sr", "quadrupole_coupling_size_MHz": 29.9, "highest_NQR_line_MHz": 4.94}, "Sr10": {"Vzz_1e21_V_per_m2": 4.36, "asymmetry": 0.69, "isotope": "87Sr", "quadrupole_coupling_size_MHz": 32.2, "highest_NQR_line_MHz": 5.15}, "Sr11": {"Vzz_1e21_V_per_m2": -6.22, "asymmetry": 0.49, "isotope": "87Sr", "quadrupole_coupling_size_MHz": 45.9, "highest_NQR_line_MHz": 7.5}, "Sr12": {"Vzz_1e21_V_per_m2": -3.14, "asymmetry": 0.92, "isotope": "87Sr", "quadrupole_coupling_size_MHz": 23.2, "highest_NQR_line_MHz": 3.58}, "Pd1": {"Vzz_1e21_V_per_m2": null}, "Pd2": {"Vzz_1e21_V_per_m2": null}, "Pd3": {"Vzz_1e21_V_per_m2": null}, "Ir1": {"Vzz_1e21_V_per_m2": 42.2, "asymmetry": 0.06, "Vzz_axis": "along a", "isotope": "191Ir", "quadrupole_coupling_size_MHz": 833, "highest_NQR_line_MHz": 417}, "Ir2": {"Vzz_1e21_V_per_m2": 41.3, "asymmetry": 0.1, "Vzz_axis": "along a", "isotope": "191Ir", "quadrupole_coupling_size_MHz": 814, "highest_NQR_line_MHz": 408}, "Ir3": {"Vzz_1e21_V_per_m2": 40.9, "asymmetry": 0.16, "Vzz_axis": "at 55° to its shortest bond (to O)", "isotope": "191Ir", "quadrupole_coupling_size_MHz": 807, "highest_NQR_line_MHz": 405}, "Ir4": {"Vzz_1e21_V_per_m2": 42.3, "asymmetry": 0.1, "Vzz_axis": "along a", "isotope": "191Ir", "quadrupole_coupling_size_MHz": 835, "highest_NQR_line_MHz": 418}, "Ir5": {"Vzz_1e21_V_per_m2": 38.4, "asymmetry": 0.11, "Vzz_axis": "along a", "isotope": "191Ir", "quadrupole_coupling_size_MHz": 758, "highest_NQR_line_MHz": 380}, "Ir6": {"Vzz_1e21_V_per_m2": 38.1, "asymmetry": 0.13, "Vzz_axis": "along a", "isotope": "191Ir", "quadrupole_coupling_size_MHz": 751, "highest_NQR_line_MHz": 377}, "O1": {"Vzz_1e21_V_per_m2": -10.0, "asymmetry": 0.2, "isotope": "17O", "quadrupole_coupling_size_MHz": 6.21, "highest_NQR_line_MHz": 1.85}, "O2": {"Vzz_1e21_V_per_m2": -10.9, "asymmetry": 0.21, "isotope": "17O", "quadrupole_coupling_size_MHz": 6.75, "highest_NQR_line_MHz": 2.01}, "O3": {"Vzz_1e21_V_per_m2": -10.7, "asymmetry": 0.24, "isotope": "17O", "quadrupole_coupling_size_MHz": 6.63, "highest_NQR_line_MHz": 1.97}, "O4": {"Vzz_1e21_V_per_m2": -10.8, "asymmetry": 0.39, "isotope": "17O", "quadrupole_coupling_size_MHz": 6.67, "highest_NQR_line_MHz": 1.95}, "O5": {"Vzz_1e21_V_per_m2": -11.1, "asymmetry": 0.38, "isotope": "17O", "quadrupole_coupling_size_MHz": 6.84, "highest_NQR_line_MHz": 2.0}, "O6": {"Vzz_1e21_V_per_m2": 10.8, "asymmetry": 0.27, "isotope": "17O", "quadrupole_coupling_size_MHz": 6.69, "highest_NQR_line_MHz": 1.98}, "O7": {"Vzz_1e21_V_per_m2": -10.2, "asymmetry": 0.07, "isotope": "17O", "quadrupole_coupling_size_MHz": 6.3, "highest_NQR_line_MHz": 1.89}, "O8": {"Vzz_1e21_V_per_m2": -11.0, "asymmetry": 0.02, "isotope": "17O", "quadrupole_coupling_size_MHz": 6.84, "highest_NQR_line_MHz": 2.05}, "O9": {"Vzz_1e21_V_per_m2": -11.4, "asymmetry": 0.03, "isotope": "17O", "quadrupole_coupling_size_MHz": 7.04, "highest_NQR_line_MHz": 2.11}, "O10": {"Vzz_1e21_V_per_m2": 10.7, "asymmetry": 0.31, "isotope": "17O", "quadrupole_coupling_size_MHz": 6.63, "highest_NQR_line_MHz": 1.95}, "O11": {"Vzz_1e21_V_per_m2": -10.8, "asymmetry": 0.35, "isotope": "17O", "quadrupole_coupling_size_MHz": 6.67, "highest_NQR_line_MHz": 1.95}, "O12": {"Vzz_1e21_V_per_m2": -10.9, "asymmetry": 0.38, "isotope": "17O", "quadrupole_coupling_size_MHz": 6.73, "highest_NQR_line_MHz": 1.97}, "O13": {"Vzz_1e21_V_per_m2": -9.37, "asymmetry": 0.23, "isotope": "17O", "quadrupole_coupling_size_MHz": 5.8, "highest_NQR_line_MHz": 1.72}, "O14": {"Vzz_1e21_V_per_m2": -11.2, "asymmetry": 0.16, "isotope": "17O", "quadrupole_coupling_size_MHz": 6.95, "highest_NQR_line_MHz": 2.07}, "O15": {"Vzz_1e21_V_per_m2": -10.7, "asymmetry": 0.25, "isotope": "17O", "quadrupole_coupling_size_MHz": 6.63, "highest_NQR_line_MHz": 1.96}, "O16": {"Vzz_1e21_V_per_m2": 10.1, "asymmetry": 0.33, "isotope": "17O", "quadrupole_coupling_size_MHz": 6.26, "highest_NQR_line_MHz": 1.84}, "O17": {"Vzz_1e21_V_per_m2": -10.5, "asymmetry": 0.21, "isotope": "17O", "quadrupole_coupling_size_MHz": 6.5, "highest_NQR_line_MHz": 1.93}, "O18": {"Vzz_1e21_V_per_m2": -10.3, "asymmetry": 0.28, "isotope": "17O", "quadrupole_coupling_size_MHz": 6.35, "highest_NQR_line_MHz": 1.88}, "O19": {"Vzz_1e21_V_per_m2": -11.1, "asymmetry": 0.25, "isotope": "17O", "quadrupole_coupling_size_MHz": 6.9, "highest_NQR_line_MHz": 2.04}, "O20": {"Vzz_1e21_V_per_m2": -10.1, "asymmetry": 0.2, "isotope": "17O", "quadrupole_coupling_size_MHz": 6.28, "highest_NQR_line_MHz": 1.87}, "O21": {"Vzz_1e21_V_per_m2": 11.0, "asymmetry": 0.22, "isotope": "17O", "quadrupole_coupling_size_MHz": 6.83, "highest_NQR_line_MHz": 2.03}, "O22": {"Vzz_1e21_V_per_m2": 11.2, "asymmetry": 0.25, "isotope": "17O", "quadrupole_coupling_size_MHz": 6.93, "highest_NQR_line_MHz": 2.05}, "O23": {"Vzz_1e21_V_per_m2": -10.9, "asymmetry": 0.23, "isotope": "17O", "quadrupole_coupling_size_MHz": 6.72, "highest_NQR_line_MHz": 2.0}, "O24": {"Vzz_1e21_V_per_m2": -10.1, "asymmetry": 0.19, "isotope": "17O", "quadrupole_coupling_size_MHz": 6.27, "highest_NQR_line_MHz": 1.87}, "O25": {"Vzz_1e21_V_per_m2": -10.7, "asymmetry": 0.29, "isotope": "17O", "quadrupole_coupling_size_MHz": 6.62, "highest_NQR_line_MHz": 1.95}, "O26": {"Vzz_1e21_V_per_m2": -10.5, "asymmetry": 0.24, "isotope": "17O", "quadrupole_coupling_size_MHz": 6.52, "highest_NQR_line_MHz": 1.93}, "O27": {"Vzz_1e21_V_per_m2": 9.9, "asymmetry": 0.33, "isotope": "17O", "quadrupole_coupling_size_MHz": 6.13, "highest_NQR_line_MHz": 1.8}}}, "ground_state": {"method": "r²SCAN", "program": "dft", "energy_above_hull_meV_per_atom": 9, "magnetic_order": "none"}, "notes_on_the_results": {"notes": ["In 10²¹ V/m², Vzz comes out as −16.9 (asymmetry 0.20) at Pd1, −17.6 (asymmetry 0.20) at Pd2 and −16.3 (asymmetry 0.20) at Pd3. That isn't given as a value, since it's what is left of large parts that cancel, on which our codes have disagreed.", "By Löwdin's projections in the DFT code, Ir1's d orbitals hold 7.06 electrons, and dxy + dx²−y² − (dxz + dyz)/2 − dz² is +0.54, with z along the axis of Vzz; Ir2's d orbitals hold 7.05 electrons, and dxy + dx²−y² − (dxz + dyz)/2 − dz² is +0.57, with z along the axis of Vzz; Ir4's d orbitals hold 7.06 electrons, and dxy + dx²−y² − (dxz + dyz)/2 − dz² is +0.54, with z along the axis of Vzz. These counts move charge from anions to cations, so they compare only between sites with like neighbours, and to about 0.03 electron. A positive imbalance makes Vzz more positive, but uneven p orbitals, which aren't counted, often outweigh it.", "The gradient at Ir1, Ir2, Ir3, Ir4, Ir5 and Ir6 is less sure than the known error says.", "Where the asymmetry is near 1, Vzz's sign and axis say little.", "The remaining notes are on the crystal's structure and ground state.", "In our tests on compounds of Rh, Ir, Pd, Pt or Au with oxygen or a halogen, so narrow a gap in r²SCAN was typically 45 to 65% narrower than HSE06's, which may itself be too wide."]}, "run_times": {"this_property": ["r²SCAN single point with electric field gradients (48 atoms, 64 k-points): 2.8 min on 16 vCPUs (Intel Xeon).", "r²SCAN single point (48 atoms, 64 k-points): 1.9 min on 16 vCPUs (Intel Xeon).", "Together these used 76 vCPU-minutes."]}}